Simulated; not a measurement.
{"material": "amorphous Ge₁₉Te₆₃Se₁₈", "family": "selector and phase-change alloys", "design": {"base": "Te", "second": "Ge", "second_percent": 19, "third": "Se", "third_percent": 18, "fourth": null, "fourth_percent": 0}, "nominal_atomic_percent": {"Ge": 19.0, "Se": 18.0, "Te": 63.0}, "method": "One cell of this glass, which learned potentials quenched from the melt and DFT then relaxed. One cell's values scatter about the glass's. The melts were cooled under a load, which was chosen to bring six trial glasses near their measured densities. So fast a quench leaves more disorder than a real glass has, and the composition may really crystallise or unmix. VASP then calculated the cells in r²SCAN+rVV10 at one k-point, without spin. A cell counts as relaxed if no force is over 0.15 eV/Å. A learned potential proposes how the ions follow a strain or a field, and directions in which it slides are pinned. That can leave one cell's modulus a fifth too high. The moduli are Voigt's averages, an upper bound. Neighbours are counted within 0.4 Å of the sum of their covalent radii but not across four-membered rings, and their means are over the atoms. The mean bond length averages each kind of bond's median. The formation energy is from the elements' crystals and molecules, whose runs had their own cutoff and k-meshes, with no correction. The electrons' responses are plain r²SCAN's. The spectrum is of independent electrons on a finer mesh, with the empty bands raised by HSE06's shift. Tauc's line is fitted where α is 100,000 to 400,000 per cm. The index is at 1550 nm, from that spectrum alone. The index leaves out the defects' absorption, below the Tauc gap or under 0.25 eV in r²SCAN. A nearly gapless cell's index can be a fifth from the others'.", "check_against_measurements": {"summary": "Against measurements on chalcogenide films and glasses, this method's mean error, and its root-mean-square error in a change, were: density 3% low and 4% (32 cases, and 1 with no value); Young's modulus 14% low and 20% (32 cases); index 7% high and 11% (18 cases); dielectric constant κ 4% high and 24% (8 cases, and 2 with no value); Tauc gap 22% low and 29% (27 cases). Over amorphous materials of all sorts, they were 1% high and 2% for 50 bond lengths, and 1% high and 13% for 53 coordination numbers. Between like materials the Tauc gap did no better than predicting no change. There were too few cases to judge dielectric constant κ. No formation energy or thermal conductivity was compared.", "properties": {"density": {"bar": "met", "least_change_taken_as_resolved": "10%"}, "Young's modulus": {"bar": "missed, with an error in a change of 20%, against a bar of 13% and 44% for predicting no change", "least_change_taken_as_resolved": "22%"}, "refractive index": {"bar": "missed, with an error in a change of 11%, against a bar of 3.5% and 22% for predicting no change", "least_change_taken_as_resolved": "13%"}, "mean bond length": {"bar": "missed, with an error in a change of 2.7% among films, against a bar of 2% and 22% for predicting no change", "least_change_taken_as_resolved": "4%"}, "mean coordination number": {"bar": "missed, with an error in a change of 13% (15% among films), against a bar of 10% and 69% for predicting no change", "least_change_taken_as_resolved": "17%"}}, "failed": {"Tauc gap, between like materials": "an error in a change of 29%, against a bar of 9% and 24% for predicting no change"}}, "atoms_in_the_cell": {"Ge": 19, "Se": 18, "Te": 63}, "density_g_per_cm3": 5.225, "youngs_modulus_gpa": 18.659, "mean_coordination": 2.46, "mean_bond_length_angstrom": 2.631, "formation_energy_ev_per_atom": 0.015, "refractive_index": 4.101, "tauc_gap_ev": 0.844, "bulk_modulus_gpa": 15.303, "shear_modulus_gpa": 7.195, "hse06_gap_between_levels_at_gamma_ev": 0.449, "failures": ["It gave no response to a field. Its ε∞ was very uneven or far too large, as a level in the gap can make it, and is left out."], "structure_from_the_learned_potential": {"cubic_cell_side_angstrom": 14.905, "positions_angstrom": {"Ge": [[3.251, 2.069, 13.661], [7.834, 4.523, 13.738], [6.569, 0.121, 0.746], [1.092, 0.764, 1.534], [10.531, 7.396, 4.019], [7.658, 12.918, 10.405], [6.471, 10.245, 3.656], [4.346, 9.663, 13.644], [3.73, 13.457, 13.888], [10.623, 12.906, 13.181], [14.217, 12.223, 14.122], [4.934, 5.816, 12.115], [13.692, 2.311, 9.567], [0.834, 3.801, 2.927], [12.188, 10.305, 11.351], [6.319, 13.737, 7.499], [4.155, 11.867, 6.103], [13.088, 3.523, 12.23], [10.38, 1.368, 11.071]], "Se": [[1.095, 2.336, 14.655], [1.972, 1.775, 3.49], [6.106, 13.319, 14.062], [13.409, 9.962, 13.323], [11.267, 2.259, 13.105], [13.66, 0.433, 1.888], [14.809, 1.974, 11.638], [9.988, 11.056, 11.82], [12.566, 4.369, 10.065], [4.481, 14.27, 6.077], [3.214, 0.15, 12.239], [5.985, 5.988, 14.243], [5.937, 14.432, 9.716], [4.117, 10.758, 4.004], [6.089, 11.302, 7.402], [11.807, 6.092, 2.499], [12.765, 13.753, 12.839], [2.926, 11.456, 12.889]], "Te": [[0.4, 13.077, 10.593], [8.099, 6.431, 4.119], [9.597, 7.838, 14.206], [5.453, 3.254, 4.138], [0.763, 7.627, 8.259], [13.36, 3.021, 2.092], [13.47, 1.366, 5.803], [8.659, 14.643, 6.798], [14.182, 9.234, 4.654], [9.201, 8.938, 9.428], [11.408, 14.699, 4.807], [0.412, 10.862, 2.66], [0.324, 14.087, 6.323], [5.246, 2.384, 0.438], [2.451, 13.488, 1.274], [9.128, 0.862, 0.701], [9.889, 12.63, 0.713], [12.004, 7.969, 0.718], [7.256, 8.61, 5.577], [10.058, 3.696, 7.055], [6.7, 8.91, 1.473], [0.048, 8.533, 10.832], [11.921, 0.437, 9.179], [2.524, 5.043, 1.329], [13.49, 5.448, 13.895], [0.497, 3.213, 7.795], [9.658, 5.808, 12.351], [0.675, 5.251, 5.134], [8.63, 3.666, 1.144], [6.838, 2.626, 12.244], [8.98, 6.582, 8.035], [2.654, 11.692, 9.732], [6.337, 10.61, 10.667], [3.06, 3.921, 11.877], [2.547, 1.378, 7.496], [3.754, 8.881, 1.13], [12.8, 12.143, 1.582], [7.786, 12.501, 3.911], [4.115, 5.898, 3.365], [8.594, 3.048, 10.14], [11.789, 8.053, 10.161], [9.582, 12.686, 8.645], [8.724, 14.525, 12.312], [2.697, 5.683, 8.639], [4.923, 7.375, 8.4], [1.752, 7.673, 4.485], [6.916, 9.973, 13.336], [9.893, 2.912, 4.4], [7.63, 1.271, 4.207], [6.668, 5.965, 10.019], [4.705, 2.979, 8.548], [12.475, 4.865, 6.23], [0.823, 6.678, 12.79], [10.605, 9.778, 3.033], [3.565, 8.072, 11.743], [10.132, 10.769, 5.649], [1.798, 11.356, 7.069], [13.44, 11.505, 9.373], [5.642, 14.029, 2.966], [6.146, 4.327, 6.516], [0.802, 8.992, 0.641], [11.697, 7.544, 6.381], [12.579, 12.32, 5.741]]}}, "structure_relaxed_by_dft": {"cubic_cell_side_angstrom": 15.104, "positions_angstrom": {"Ge": [[3.368, 2.12, 13.826], [8.031, 4.598, 13.908], [6.59, 0.226, 0.858], [1.172, 0.822, 1.513], [10.514, 7.523, 4.084], [7.704, 13.125, 10.483], [6.568, 10.488, 3.599], [4.429, 9.894, 13.798], [3.829, 13.635, 14.184], [10.753, 13.071, 13.341], [14.34, 12.349, 14.346], [5.025, 5.997, 12.376], [13.76, 2.341, 9.624], [0.96, 3.915, 2.886], [12.34, 10.417, 11.642], [6.317, 14.025, 7.557], [4.294, 11.962, 6.182], [13.203, 3.422, 12.38], [10.451, 1.303, 11.18]], "Se": [[1.153, 2.233, 14.711], [2.085, 1.885, 3.443], [6.189, 13.416, 14.571], [13.586, 10.035, 13.606], [11.368, 2.137, 13.237], [13.918, 0.547, 1.84], [14.972, 1.968, 11.649], [10.128, 11.103, 12.148], [12.597, 4.345, 10.268], [4.346, 14.391, 6.269], [3.48, 0.148, 12.496], [6.169, 6.091, 14.443], [6.015, 14.698, 9.81], [4.241, 11.026, 3.973], [6.325, 11.608, 7.415], [11.925, 6.098, 2.786], [12.923, 13.776, 12.906], [2.991, 11.703, 13.082]], "Te": [[0.384, 13.292, 10.278], [8.093, 6.579, 4.153], [9.749, 7.769, 14.595], [5.631, 3.537, 3.947], [0.57, 7.613, 8.61], [13.624, 3.121, 2.209], [13.571, 1.095, 5.74], [8.651, 15.027, 6.924], [14.677, 9.363, 4.707], [9.303, 9.012, 9.786], [11.486, 14.541, 4.921], [0.444, 11.136, 2.704], [0.192, 14.139, 6.093], [5.317, 2.511, 0.423], [2.55, 13.731, 1.39], [9.143, 0.958, 0.733], [10.066, 12.842, 0.703], [12.137, 7.851, 0.9], [7.191, 8.792, 5.534], [10.679, 3.589, 7.236], [6.887, 9.181, 1.42], [0.028, 8.649, 11.211], [12.037, 0.353, 9.291], [2.488, 5.171, 1.14], [13.606, 5.343, 14.058], [0.231, 3.316, 7.768], [9.818, 5.931, 12.544], [0.877, 5.376, 5.088], [8.789, 3.764, 1.153], [7.01, 2.715, 12.403], [9.16, 6.868, 8.128], [2.667, 11.769, 9.829], [6.393, 10.836, 10.762], [3.239, 4.019, 12.044], [2.327, 1.468, 7.483], [3.886, 9.113, 1.113], [12.835, 12.358, 1.558], [7.928, 12.727, 3.974], [4.24, 5.983, 3.06], [8.706, 3.02, 10.23], [11.953, 8.144, 10.467], [9.594, 12.927, 8.708], [8.776, 14.66, 12.451], [2.664, 5.931, 8.777], [5.031, 7.503, 8.602], [1.996, 7.803, 4.489], [6.999, 10.204, 13.447], [10.368, 2.66, 4.636], [7.81, 1.419, 4.406], [6.563, 5.854, 10.165], [4.679, 2.691, 8.3], [12.717, 5.236, 6.508], [0.707, 6.571, 12.941], [10.904, 9.899, 3.133], [3.577, 8.17, 11.992], [10.183, 10.935, 5.682], [2.204, 10.896, 7.243], [13.603, 11.432, 9.554], [5.815, 14.443, 3.219], [5.585, 4.586, 6.478], [0.954, 9.365, 0.669], [11.422, 7.825, 6.58], [12.853, 12.278, 5.824]]}}, "run_times": ["melt and quench on a learned NEP in LAMMPS, and an anneal on PET-MAD-S 1.6, 6 runs (100 atoms): 673 to 1,241 s each on 4 vCPUs (AMD EPYC, Intel Xeon).", "r²SCAN+rVV10 relaxation in VASP, 6 runs (100 atoms): 994 to 2,488 s each on 16 vCPUs (AMD EPYC, Intel Xeon).", "r²SCAN response to a field in VASP, 2 runs (100 atoms): 2,287 to 7,754 s each on 16 vCPUs (Intel Xeon).", "r²SCAN+rVV10 force constants in VASP, 2 runs (100 atoms): 720 to 729 s each on 16 vCPUs (AMD EPYC).", "r²SCAN+rVV10 elastic constants in VASP, 6 runs (100 atoms): 1,198 to 2,299 s each on 16 vCPUs (AMD EPYC, Intel Xeon).", "HSE06 levels in VASP, 4 runs (100 atoms): 135 to 316 s each on 16 vCPUs (AMD EPYC, Intel Xeon).", "r²SCAN optical spectrum in VASP, 4 runs (100 atoms): 642 to 1,200 s each on 16 vCPUs (AMD EPYC, Intel Xeon).", "r²SCAN response to a field in VASP, with no result, 2 runs: 125 to 9,834 s each on 16 vCPUs (AMD EPYC, Intel Xeon)."]}